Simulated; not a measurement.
{"formula": "CrGeSbO6", "space_group": "P4_2nm", "property": "electronic permittivity and Born charges", "method": {"name": "HSE06 perturbation theory, with the ions held, on the structure from r²SCAN+U (U = 1 eV on Cr), in its magnetic order and averaged over that order's domains", "program": "dft", "known_error": "In our tests of HSE06 on 15 magnetic insulators, beside four in which it gave no value or didn't finish, the electronic permittivity was typically 6% from the measured one, and no crystal's mean error was much over 10%, except in two compounds of Eu, whose values were 20 and 51% too high."}, "notes": ["The indices and the reflectance, at normal incidence, hold well below the gap and above the vibrations, and the polarisability is by Clausius and Mossotti's relation. A single permittivity is a mean over directions, and the single index and the reflectance follow from the mean electronic permittivity. The principal indices are listed lowest first, and the birefringence is their spread.", "Tensors have x along a and y in the plane of a and b, and a Born tensor is that of the atom at its site's listed position, with a row for each direction of the field. An element's sites are numbered in the structure's order.", "The structure's stability wasn't tested in HSE06.", "The values leave out spin–orbit coupling.", "The remaining notes are on the crystal's structure and ground state.", "In our tests on oxides, the gap in r²SCAN with a U missed measured ones by 0.5 eV on average, and was about as often too wide as too narrow.", "r²SCAN+U can choose the wrong magnetic order, or give one to a crystal that really has none."], "values": {"electronic_permittivity": 4.24, "refractive_index": 2.06, "principal_refractive_indices": [2.015, 2.015, 2.145], "birefringence": 0.13, "reflectance_below_the_gap": 0.12, "electronic_polarisability_Å3_per_formula_unit": 11.5, "electronic_permittivity_tensor": [[4.06, 0, 0], [0, 4.06, 0], [0, 0, 4.6]], "born_charges_e": [{"site": "Cr", "mean": 3.33, "tensor": [[3.13, -0.55, 0], [-0.55, 3.13, 0], [0, 0, 3.71]]}, {"site": "Ge", "mean": 4.42, "tensor": [[4.32, -0.59, 0], [-0.59, 4.32, 0], [0, 0, 4.61]]}, {"site": "Sb", "mean": 5.03, "tensor": [[4.93, -0.59, 0], [-0.59, 4.93, 0], [0, 0, 5.23]]}, {"site": "O1", "mean": -2.17, "tensor": [[-2.1, -0.81, 0], [-0.81, -2.1, 0], [-0.16, -0.16, -2.31]]}, {"site": "O2", "mean": -2.11, "tensor": [[-2.08, -0.81, 0], [-0.81, -2.08, 0], [-0.04, -0.04, -2.18]]}, {"site": "O3", "mean": -2.11, "tensor": [[-2.02, -0.79, 0.06], [-0.79, -2.02, 0.06], [0.13, 0.13, -2.28]]}]}, "structure": {"cell": {"a": 4.536, "c": 8.993}, "sites": [["Cr", "2a", 0, 0, 0], ["Ge", "2a", 0, 0, 0.3327], ["Sb", "2a", 0, 0, 0.6668], ["O", "4c", 0.19, 0.19, 0.1725], ["O", "4c", 0.1914, 0.1914, 0.494], ["O", "4c", 0.2018, 0.2018, 0.8328]], "relaxed_in": "r²SCAN+U (U = 1 eV on Cr)", "starting_structure": "a calculated one from the Materials Project"}, "ground_state": {"method": "r²SCAN+U", "program": "dft", "energy_above_hull_meV_per_atom": 0, "magnetic_order": "antiferromagnetic"}, "run_times": {"this_property": ["HSE06 single point (36 atoms, 12 k-points, spin-polarised): 55 s on 16 vCPUs (AMD EPYC).", "HSE06 DFPT permittivity and Born charges with their ground state (36 atoms, 12 k-points, further k-points of its own for the field's response, spin-polarised): 8.2 min on 32 vCPUs (AMD EPYC).", "Together these used 4.6 vCPU-hours."]}}